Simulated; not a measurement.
{"formula": "Rb2PaI4Cl2", "space_group": "C2/m", "property": "band gap", "method": {"name": "HSE06, without phonons or spin–orbit coupling", "program": "dft", "known_error": "We have no test on such magnets, and in our tests on four magnetic dioxides of actinides HSE06 missed the measured gap by 0.3 eV on average."}, "notes": ["Spin–orbit coupling, which is left out, splits a partly filled f shell, and may change this gap markedly.", "Coordinates of k are in the reciprocal axes of the conventional cell.", "The remaining notes are on the crystal's structure and ground state.", "Few compounds of Pa have been made, so a missing competing phase is likelier than usual.", "A partly filled 5f shell has several states in r²SCAN, and a calculation can end in one that is up to 0.1 eV per atom above the lowest, with another gap and another ranking of the magnetic orders.", "r²SCAN puts the filled 5f levels of protactinium too high and the empty ones too low, so the real gap may be much wider than r²SCAN's, as it was by 1.5 to 2 eV in our tests of three dioxides.", "r²SCAN+rVV10 can choose the wrong magnetic order, or give one to a crystal that really has none."], "caution": "The crystal's structure or ground state is in some doubt; see the notes after the results.", "structure": {"cell": {"a": 13.148, "b": 8.389, "c": 6.529, "beta": 98.53}, "sites": [["Rb", "4i", 0.3424, 0, 0.7094], ["Pa", "2a", 0, 0, 0], ["I", "8j", 0.1068, 0.26, 0.7851], ["Cl", "4i", 0.1526, 0, 0.3025]], "relaxed_in": "r²SCAN+rVV10", "starting_structure": "a calculated one from the Alexandria database"}, "values": {"band_gap_eV": 3.22, "gap_type": "direct", "valence_top_at": "zone-boundary point k = (0.5, 0.5, 0)", "conduction_bottom_at": "zone-boundary point k = (0.5, 0.5, 0)", "least_direct_gap_eV": 3.22, "band_gap_with_spin_orbit_eV": null}, "ground_state": {"method": "r²SCAN+rVV10", "program": "dft", "energy_above_hull_meV_per_atom": 10, "band_gap_eV": 1.11, "band_gap_with_spin_orbit_eV": 0.92, "magnetic_order": "ferromagnetic", "kind_of_order_is_decided_in_this_method": false}, "notes_on_the_results": {"notes": ["Both edges belong to the majority spin.", "The conduction bands are as low at the zone-boundary point k = (0.5, 0.5, −0.5), to within 0.01 eV.", "HSE06 with spin–orbit coupling isn't set up here for magnets. The change that the coupling makes in r²SCAN+rVV10 would leave a gap of 3.02 eV, but what it does to this partly filled shell there needn't hold in HSE06.", "The remaining notes are on the crystal's structure and ground state.", "The ground state's moments on protactinium are the spins alone, without the orbital moments that spin–orbit coupling brings. The real moments on protactinium, and their order, may be quite different, or they may vanish.", "The magnetic order is undecided, since the lowest states are too close to rank with confidence.", "The gap depends on the order: in r²SCAN+rVV10 and on the same k-points, another state, with opposed spins and no net moment, has a gap that is 0.06 eV wider."]}, "run_times": {"this_property": ["HSE06 single point with band energies (9 atoms, 36 k-points, bands at 5 k-points, spin-polarised): 5.0 min on 16 vCPUs (Intel Xeon).", "HSE06 single point with band energies (9 atoms, 36 k-points, bands at 5 k-points, spin-polarised): 3.8 min on 32 vCPUs (Intel Xeon).", "PBEsol+U single point, 2 runs (9 atoms, 9 k-points, spin-polarised): 9 to 20 s each on 4 vCPUs (Intel Xeon).", "PBEsol+U search for the lowest filling of the orbitals (9 atoms, 9 k-points, spin-polarised, light settings): 17 s on 4 vCPUs (Intel Xeon).", "Together these used 3.4 vCPU-hours."]}}